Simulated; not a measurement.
{"formula": "Tc3Se4I", "space_group": "P2_1/c", "property": "Bader charges", "method": {"name": "r²SCAN+rVV10, with Bader's analysis of the density", "program": "our DFT code", "known_error": "In our tests on over 100 crystals, our DFT code's and VASP's mean charges of an element differed by 0.01 e in the median, and by about 0.3 e at most, in perchlorates, where our DFT code's match a calculation with all the electrons."}, "notes": ["Sites are numbered by element in the order of the structure's list, and are given only where an element's atoms differ by 0.05 e or more.", "A Bader charge is not an oxidation state: in a salt it's usually smaller, and in an alloy it also counts how the atoms share the space.", "Our own script averages the atoms' charges, and gives any maximum of the density on a bond between two like atoms of a non-metal or metalloid to those atoms.", "The values leave out spin–orbit coupling.", "The remaining notes are on the crystal's structure and ground state.", "With spin–orbit coupling a gap in r²SCAN+rVV10 is usually too narrow, so it needn't be nearer the real one than the gap without."], "caution": "The crystal's structure or ground state is in some doubt; see the notes after the results.", "values": {"mean_charges_e": {"Tc": 0.67, "Se": -0.43, "I": -0.3}, "charges_of_unlike_sites_e": {"Se1": -0.4, "Se2": -0.5, "Se3": -0.4, "Se4": -0.41}, "mean_basin_volumes_Å3": {"Tc": 13.6, "Se": 28.6, "I": 44.2}}, "structure": {"cell": {"a": 6.585, "b": 12.039, "c": 11.313, "beta": 115.6}, "sites": [["Tc", "4e", 0.0355, 0.1422, 0.4492], ["Tc", "4e", 0.0412, 0.0564, 0.6606], ["Tc", "4e", 0.3027, 0.5227, 0.0614], ["Se", "4e", 0.2215, 0.7102, 0.9584], ["Se", "4e", 0.2679, 0.0662, 0.3412], ["Se", "4e", 0.2996, 0.6029, 0.2634], ["Se", "4e", 0.3679, 0.1637, 0.6675], ["I", "4e", 0.112, 0.1335, 0.9084]], "relaxed_in": "r²SCAN+rVV10", "starting_structure": "a calculated one from the Materials Project"}, "ground_state": {"method": "r²SCAN+rVV10", "program": "our DFT code", "energy_above_hull_meV_per_atom": 0, "magnetic_order": "none"}, "notes_on_the_results": {"notes": ["The remaining notes are on the crystal's structure and ground state.", "The ground state's band edges weren't searched for again with spin–orbit coupling, so its gap with that may be too wide.", "At its size, the gap in r²SCAN+rVV10 is typically 20 to 40% too narrow, by our tests, and can be under half the real one."]}, "run_times": {"this_property": ["Our DFT code, r²SCAN+rVV10 single point with Bader charges (32 atoms, 63 k-points): 3.3 min on 16 vCPUs (Intel Xeon)."]}}